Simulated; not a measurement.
{"formula": "Ag6ZnGa5", "space_group": "C2/m", "property": "electric field gradients and quadrupole couplings", "method": {"name": "r²SCAN", "program": "dft", "known_error": "In our tests on 74 crystals, 83 quadrupole couplings of various elements lay typically 10% from the measured ones, and within 25% four times in five, though small ones can be far off."}, "notes": ["The gradients are for atoms at rest. Vzz is the tensor's principal value of largest size. A coupling is the size of eQVzz/h, for the isotope's tabulated quadrupole moment Q (Stone, IAEA, INDC(NDS)-0833, 2021). A site's number counts its element's sites in the structure's order."], "caution": "Some of these results are doubtful; see the notes after them.", "values": {"sites": {"Ag1": {"Vzz_1e21_V_per_m2": 1.56, "asymmetry": 0.31}, "Ag2": {"Vzz_1e21_V_per_m2": 2.12, "asymmetry": 0.17}, "Zn": {"Vzz_1e21_V_per_m2": -3.46, "asymmetry": 0.58, "isotope": "67Zn", "quadrupole_coupling_size_MHz": 10.2, "highest_NQR_line_MHz": 2.9}, "Ga1": {"Vzz_1e21_V_per_m2": -4.56, "asymmetry": 0.77, "Vzz_axis": "at 31° to its shortest bond (to Ag)", "isotope": "69Ga", "quadrupole_coupling_size_MHz": 18.8, "highest_NQR_line_MHz": 10.3}, "Ga2": {"Vzz_1e21_V_per_m2": -4.76, "asymmetry": 0.8, "Vzz_axis": "at 32° to its shortest bond (to Ag)", "isotope": "69Ga", "quadrupole_coupling_size_MHz": 19.7, "highest_NQR_line_MHz": 10.8}, "Ga3": {"Vzz_1e21_V_per_m2": -4.71, "asymmetry": 0.53, "Vzz_axis": "at 33° to its shortest bond (to Ag)", "isotope": "69Ga", "quadrupole_coupling_size_MHz": 19.5, "highest_NQR_line_MHz": 10.2}}}, "structure": {"cell": {"a": 9.197, "b": 8.625, "c": 5.231, "beta": 103.03}, "sites": [["Ag", "4i", 0.2483, 0, 0.7539], ["Ag", "8j", 0.2475, 0.1659, 0.25], ["Zn", "2a", 0, 0, 0], ["Ga", "2d", 0, 0.5, 0.5], ["Ga", "4g", 0, 0.3314, 0], ["Ga", "4h", 0, 0.1668, 0.5]], "relaxed_in": "r²SCAN", "starting_structure": "a calculated one from the Alexandria database"}, "ground_state": {"method": "r²SCAN", "program": "dft", "energy_above_hull_meV_per_atom": 64, "magnetic_order": "none"}, "notes_on_the_results": {"notes": ["By Löwdin's projections, Ga1's p orbital along the axis of Vzz holds 0.93 electrons, and the two across it 0.67 each on average; Ga2's p orbital along the axis of Vzz holds 0.94 electrons, and the two across it 0.72 each on average; Ga3's p orbital along the axis of Vzz holds 0.96 electrons, and the two across it 0.75 each on average. These counts move charge from anions to cations, so they compare only between sites with like neighbours, and to about 0.03 electron. In our tests such counts followed large changes of a gradient, but not always those of about 10%.", "At Ag1, Ag2 and Zn, a coarser mesh of k-points may change the gradient by up to a quarter, or by 0.04 × 10²¹ V/m² where it is small.", "Where the asymmetry is near 1, Vzz's sign and axis say little."]}, "run_times": {"this_property": ["r²SCAN single point with electric field gradients, 2 runs (12 atoms): 16 s (480 k-points) and 35 s (1,008 k-points) on 16 vCPUs (AMD EPYC).", "r²SCAN single point (12 atoms, 480 k-points): 25 s on 16 vCPUs (AMD EPYC).", "Together these used 20 vCPU-minutes."]}}